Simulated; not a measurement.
{"material": "HfO2 with Y on 9.38% of the cation sites and P on 9.38% of the cation sites, stress-free", "series": ["Fluorite oxides with 3 Y on cation sites and 3 P on cation sites, in a cell of 32 formula units, stress-free: the host changes", "HfO2 with 3 X on cation sites and 3 P on cation sites, in a cell of 32 formula units, stress-free: the element X changes", "HfO2 with n Y on cation sites and n P on cation sites, in a cell of 32 formula units, stress-free: the number n changes"], "method": "Plane-wave PAW DFT in our DFT code, with static nuclei, in a neutral periodic cell of 32 formula units, Hf26Y3P3O64. Structures were searched with the learned potential PET-MAD, which also proposed the steps, and relaxed on r²SCAN+rVV10's forces at the k-point (¼, ¼, ¼). Values in r²SCAN, PBEsol and LDA are each relaxed again in that functional, on its own lattice, and HSE06's are single points on the r²SCAN+rVV10 structures. Energies, gaps and charges are taken on four k-points that include Γ, after a search for lower electronic states, which also tries spin in the main method, and in the others if the gap is narrow. A gap is between the last filled and the first empty level there, a defect's included. The smooth cutoff is centred at 570 eV, or 510 eV in HSE06. The cell's edges are free and its angles held, but for the monoclinic phase's own. The polar phase's long axis is a, its polar and spacer layers alternate along b, and its polar axis is c. Space groups are those of the pure oxides. Each phase was tested for a plateau by relaxing its atoms further, towards 0.001 eV/Å, and then its cell if they moved, and any fall of over 0.5 meV per formula unit was kept. The cations are in one fixed quasi-random arrangement. Coordinations are Hoppe's effective ones, with their weighted bond lengths. The search for the tetragonal phase leans against forms in which Hf and Zr lose their eighth bond, and of two searches for a sevenfold phase, one that keeps it whole is preferred to one that half collapses. Two cells' levels are lined up by the mean electrostatic potential at their O atoms. There is no vibrational, surface or interface energy.", "known_errors": ["The checks against measurements give mean differences, for r²SCAN+rVV10 unless another method is named. Our marks were set beforehand. A value's is in brackets, and changes between compositions or stresses have to be within 50% of their size, with 80% going the right way.", "The polar phase's lattice constants, against measured ones of HfO2 with Ce, Y or Zr and of ZrO2: 0.6% off on 16 values (mark 1%). This met our marks.", "The HSE06 gap, against a film of Hf0.5Zr0.5O2: 6% too high on 1 value (mark 10%). This met our marks.", "The tetragonal phase's energy over the monoclinic's at 0 K, against the heats of that change in hot HfO2 and ZrO2: 28% too high on 2 values (mark 30%); the change is 98% off. This missed our marks.", "Whether the dopants with which one lab found a high remanent polarisation (Y, La, Sr, Ba, Nd, Sm and Er) favour polar over monoclinic HfO2, at 6.25%, more than those with a low one (Al, Ga, In, Mg, Co and Ni): 42 of 42 pairs go the right way. This met our marks. The order within either group wasn't tested.", "Which way HfO2's phases move with more Y, Sr, Ba, Mg or Ce, against experiment: 5 of 6 go the right way. This met our marks. The wrong one is Mg's.", "Other dopants weren't checked, nor the effects of vacancies or strain.", "VASP's r²SCAN+rVV10 differs by 6% on 23 energies (of 36 meV per formula unit on average).", "In undoped crystals, on 33 energies (of 47 meV per formula unit on average), the differences from the RPA are 6% for r²SCAN+rVV10, 33% for r²SCAN, 13% for PBEsol, 35% for LDA and 50% for HSE06.", "A doped cell's stress-free phases are searched twice, the second time harder. So a lower form may remain.", "Another quasi-random arrangement of the dopants changed 84 energies between phases by 24% on average, and 28 meV per formula unit at most."], "doubts": ["Some of these results are doubtful; see the notes after them."], "energy_over_the_monoclinic_phase_meV_per_formula_unit": {"antipolar orthorhombic (Pbca)": {"r²SCAN+rVV10": 44.3, "r²SCAN": 64.5, "PBEsol": 60.0, "LDA": 47.4, "HSE06": 78.0, "methods_agree_on_the_sign": "yes"}, "tetragonal (P4₂/nmc)": {"r²SCAN+rVV10": -71.9, "r²SCAN": -48.6, "PBEsol": -48.9, "LDA": -72.6, "HSE06": -36.0, "methods_agree_on_the_sign": "yes"}}, "lowest_of_these": {"r²SCAN+rVV10": "tetragonal", "r²SCAN": "tetragonal", "PBEsol": "tetragonal", "LDA": "tetragonal", "HSE06": "tetragonal"}, "r²SCAN+rVV10_over_the_polar_phase_in_two_other_quasi_random_arrangements_searched_once_meV_per_formula_unit": ["no polar phase was found", "no polar phase was found"], "phases": {"polar orthorhombic (Pca2₁)": {"search": "PET-MAD relaxed 67 starts, of which 47 kept this phase, and r²SCAN+rVV10 refined 2.", "not_found": "In r²SCAN+rVV10 it distorted past our own limits for counting it as that phase, or changed its variant. It ended 0.44 Å rms from the pure polar phase, with 9 atoms over 0.7 Å from its sites, and 45% of the way to the tetragonal phase. That end lies at +21.9 meV per formula unit from the monoclinic phase."}, "monoclinic (P2₁/c)": {"search": "PET-MAD relaxed 83 starts, of which 83 kept this phase, and r²SCAN+rVV10 refined 3.", "r²SCAN+rVV10": {"a_b_c_A": [5.361, 5.192, 5.145], "angles_deg": [90.0, 90.0, 100.8], "volume_per_cation_site_A3": 35.17, "by_element": {"Y": {"coordination": 6.2, "bond_A": 2.24, "bader_charge_e": 2.24}, "Hf": {"coordination": 6.3, "bond_A": 2.112, "bader_charge_e": 2.72}, "P": {"coordination": 4.0, "bond_A": 1.555, "bader_charge_e": 3.87}, "O": {"coordination": 2.8, "bond_A": 2.009, "bader_charge_e": -1.39}}}, "r²SCAN": {"a_b_c_A": [5.389, 5.218, 5.154], "angles_deg": [90.0, 90.0, 101.0]}, "PBEsol": {"a_b_c_A": [5.363, 5.196, 5.15], "angles_deg": [90.0, 90.0, 101.2]}, "LDA": {"a_b_c_A": [5.305, 5.139, 5.11], "angles_deg": [90.0, 90.0, 101.1]}, "gap_eV": {"r²SCAN+rVV10": 4.24, "r²SCAN": 4.32, "PBEsol": 3.69, "LDA": 3.61, "HSE06": 5.38}}, "antipolar orthorhombic (Pbca)": {"search": "PET-MAD relaxed 67 starts, of which 53 kept this phase, and r²SCAN+rVV10 refined 2.", "r²SCAN+rVV10": {"a_b_c_A": [5.231, 5.055, 5.108], "volume_per_cation_site_A3": 33.76, "by_element": {"Y": {"coordination": 6.6, "bond_A": 2.287, "bader_charge_e": 2.27}, "Hf": {"coordination": 6.4, "bond_A": 2.118, "bader_charge_e": 2.72}, "P": {"coordination": 4.0, "bond_A": 1.555, "bader_charge_e": 3.86}, "O": {"coordination": 2.8, "bond_A": 2.015, "bader_charge_e": -1.39}}}, "r²SCAN": {"a_b_c_A": [5.245, 5.069, 5.124]}, "PBEsol": {"a_b_c_A": [5.23, 5.053, 5.107]}, "LDA": {"a_b_c_A": [5.184, 5.008, 5.059]}, "gap_eV": {"r²SCAN+rVV10": 4.35, "r²SCAN": 4.38, "PBEsol": 3.81, "LDA": 3.76, "HSE06": 5.51}}, "tetragonal (P4₂/nmc)": {"search": "PET-MAD relaxed 83 starts, of which 83 kept this phase, and r²SCAN+rVV10 refined 5.", "r²SCAN+rVV10": {"a_b_c_A": [5.101, 5.17, 5.073], "volume_per_cation_site_A3": 33.44, "by_element": {"Y": {"coordination": 7.1, "bond_A": 2.293, "bader_charge_e": 2.26}, "Hf": {"coordination": 6.1, "bond_A": 2.111, "bader_charge_e": 2.73}, "P": {"coordination": 4.0, "bond_A": 1.564, "bader_charge_e": 3.87}, "O": {"coordination": 2.8, "bond_A": 2.013, "bader_charge_e": -1.4}}, "rms_shift_from_the_pure_phase_A": 0.34, "share_of_Hf_and_Zr_with_eight_bonds_of_those_that_vacancies_allow": 0.65}, "r²SCAN": {"a_b_c_A": [5.108, 5.2, 5.094]}, "PBEsol": {"a_b_c_A": [5.105, 5.159, 5.074]}, "LDA": {"a_b_c_A": [5.06, 5.105, 5.027]}, "gap_eV": {"r²SCAN+rVV10": 4.79, "r²SCAN": 4.81, "PBEsol": 4.24, "LDA": 4.22, "HSE06": 5.99}}, "non-polar orthorhombic (Pbcn)": {"search": "PET-MAD relaxed 75 starts, of which 73 kept this phase, and r²SCAN+rVV10 refined 3.", "not_found": "In r²SCAN+rVV10 it relaxed to a structure nearer to the tetragonal phase. It ended 0.39 Å rms from the pure tetragonal phase, with 4 atoms over 0.7 Å from its sites, and 18% of the way to the polar phase. That end lies at -72.1 meV per formula unit from the monoclinic phase."}}, "r²SCAN+rVV10_structure_of_the_polar_start's_end": {"cell_A": [[10.593, 0.0, 0.0], [0.0, 10.102, 0.0], [0.0, 0.0, 10.169]], "fractional_positions": {"Y": "0.0058 0.0069 0.0293; 0.4863 0.2420 0.2679; 0.5077 0.5045 0.4961", "Hf": "0.0315 0.0042 0.5211; 0.0067 0.2443 0.2774; 0.9994 0.2546 0.7642; 0.0014 0.5001 0.0098; 0.0104 0.5132 0.4962; 0.9892 0.7438 0.2702; 0.9827 0.7410 0.7579; 0.2502 0.9978 0.2622; 0.2391 0.9997 0.7797; 0.2415 0.2510 0.0136; 0.2872 0.2083 0.5263; 0.2299 0.5059 0.7471; 0.2447 0.7345 0.0325; 0.2668 0.7241 0.5030; 0.5153 0.0292 0.0108; 0.5335 0.9871 0.5052; 0.4785 0.2596 0.7728; 0.4939 0.5405 0.9751; 0.5068 0.7544 0.2321; 0.7441 0.0291 0.2517; 0.7604 0.9984 0.7747; 0.7519 0.2658 0.9945; 0.7752 0.2258 0.5134; 0.7376 0.5014 0.7349; 0.7811 0.7624 0.0116; 0.7822 0.7399 0.5011", "P": "0.2379 0.4898 0.2607; 0.4743 0.8011 0.7711; 0.6720 0.4639 0.2446", "O": "0.1425 0.1258 0.1554; 0.1323 0.1449 0.4019; 0.1524 0.1317 0.6527; 0.1130 0.1406 0.8939; 0.0532 0.3522 0.1227; 0.1458 0.4153 0.3550; 0.0808 0.3944 0.6455; 0.1490 0.3910 0.8975; 0.1617 0.5834 0.1620; 0.1120 0.6600 0.4012; 0.1318 0.6469 0.6437; 0.0871 0.6479 0.9048; 0.1135 0.8616 0.1759; 0.1984 0.9073 0.4426; 0.0853 0.8982 0.6852; 0.1844 0.8954 0.9334; 0.3786 0.1213 0.1327; 0.3858 0.0742 0.3929; 0.4099 0.0984 0.6418; 0.3576 0.1207 0.8908; 0.3029 0.3815 0.1784; 0.3980 0.3333 0.4335; 0.3199 0.3337 0.6862; 0.4071 0.3597 0.9338; 0.4000 0.6369 0.1159; 0.3307 0.5755 0.3436; 0.3560 0.5798 0.6094; 0.3212 0.6084 0.8937; 0.3502 0.8611 0.1645; 0.4441 0.7975 0.4265; 0.3470 0.8232 0.6918; 0.4360 0.8696 0.9022; 0.6392 0.1579 0.1259; 0.6280 0.1266 0.3899; 0.6681 0.0947 0.6249; 0.6115 0.1546 0.8811; 0.5556 0.4265 0.1586; 0.6654 0.3718 0.3679; 0.5855 0.3734 0.6527; 0.6490 0.4218 0.9024; 0.6237 0.6746 0.0679; 0.6337 0.6003 0.3090; 0.6624 0.6146 0.5888; 0.5338 0.6670 0.8055; 0.5843 0.9250 0.1757; 0.6790 0.8799 0.4084; 0.5717 0.8800 0.6896; 0.6764 0.9198 0.9363; 0.8749 0.1584 0.1460; 0.8791 0.1020 0.3888; 0.9111 0.1172 0.6384; 0.8570 0.1359 0.8851; 0.7860 0.4290 0.1593; 0.9200 0.3479 0.4219; 0.8297 0.3452 0.6653; 0.8971 0.3780 0.9017; 0.9176 0.6492 0.1110; 0.8753 0.6128 0.3789; 0.8970 0.6042 0.6323; 0.8254 0.6342 0.8654; 0.8522 0.8832 0.1682; 0.9396 0.8558 0.4276; 0.8300 0.8498 0.6610; 0.9106 0.8745 0.8940"}}, "notes_on_the_results": {"doubts": ["The cell that is listed as tetragonal is so only on average. It has distorted with the cell's own period, and only 65% of the Hf and Zr that could have eight bonds keep them. An undistorted tetragonal phase would lie higher."]}, "run_times": ["one phase's search with PET-MAD, and its r²SCAN+rVV10 relaxations in our DFT code, 20 runs (96 atoms): 175 to 1,588 s each on 8 vCPUs (AMD EPYC, AMD EPYC 9755, Intel Xeon, Intel Xeon 6975P-C).", "tighter r²SCAN+rVV10 relaxations of the phases in our DFT code, 8 runs (96 atoms): 71 to 156 s each on 8 vCPUs (AMD EPYC 9755, Intel Xeon 6975P-C).", "r²SCAN+rVV10 single points in our DFT code, with a search for lower electronic states and Bader charges (96 atoms): 1,281 s on 8 vCPUs (AMD EPYC 9755).", "the phases, bands and saddle relaxed again in r²SCAN, in our DFT code, with steps from PET-MAD (96 atoms): 244 s on 8 vCPUs (AMD EPYC 9755).", "tighter r²SCAN relaxations of the phases in our DFT code (96 atoms): 251 s on 8 vCPUs (AMD EPYC 9755).", "r²SCAN single points in our DFT code, with a search for lower electronic states (96 atoms): 308 s on 8 vCPUs (AMD EPYC 9755).", "the phases, bands and saddle relaxed again in PBEsol, in our DFT code, with steps from PET-MAD (96 atoms): 237 s on 8 vCPUs (AMD EPYC 9755).", "tighter PBEsol relaxations of the phases in our DFT code (96 atoms): 152 s on 8 vCPUs (AMD EPYC 9755).", "PBEsol single points in our DFT code, with a search for lower electronic states (96 atoms): 116 s on 8 vCPUs (AMD EPYC 9755).", "the phases, bands and saddle relaxed again in LDA, in our DFT code, with steps from PET-MAD (96 atoms): 220 s on 8 vCPUs (AMD EPYC 9755).", "tighter LDA relaxations of the phases in our DFT code (96 atoms): 164 s on 8 vCPUs (AMD EPYC 9755).", "LDA single points in our DFT code, with a search for lower electronic states (96 atoms): 82 s on 8 vCPUs (AMD EPYC 9755).", "HSE06 single points in our DFT code, with a search for lower electronic states (96 atoms): 31 s on one H100."]}